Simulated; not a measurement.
{"formula": "EuMgPb2", "space_group": "P4/mmm", "property": "magnetic ground state among collinear orders", "method": {"name": "r²SCAN", "program": "dft", "known_error": "On compounds whose moments are Eu's in our tests, it told rightly whether a magnet has a net moment or is an antiferromagnet in 40 of 65, gave a net moment to 25 of the 51 antiferromagnets, and gave moments to all 6 that have no magnetic order. Its competing phases and elements may have used any of our builds. Put on one zero, their energies agreed within 0.13 meV per atom in nine of ten, but about one magnetic run in fifty ended in another state."}, "notes": ["The moments are spins alone, and a site's is that within a sphere whose radius is about 0.4 of its atom's shortest bond.", "The values with spin–orbit coupling rest on a further run, with no atom moved and the spins started along c. All the others leave it out.", "r²SCAN puts Eu's filled 4f levels too high, which narrows the gap of a compound of divalent Eu or closes it, and its volume can be 5% too small.", "r²SCAN can choose the wrong magnetic order in a metal."], "caution": "Some of these results are doubtful; see the notes after them.", "values": {"magnetic_order": "antiferromagnetic", "kind_of_order_is_decided_in_this_method": true, "net_moment_μB_per_formula_unit": 0.0, "site_moments_μB": {"Eu": [6.9, -6.9]}, "with_spin_orbit": {"sizes_of_spin_moments_μB": {"Eu": 6.86}}, "without_it_on_the_same_k_points": {"sizes_of_spin_moments_μB": {"Eu": 6.91}}, "list_of_orders": [{"order": "the ground state's order (spins opposed in none of the Eu–Eu pairs at 4.58 Å and all at 4.94 Å)", "energy_meV_per_magnetic_atom": -37}, {"order": "spins opposed in all of the Eu–Eu pairs at 4.58 Å and none at 4.94 Å", "energy_meV_per_magnetic_atom": -27}, {"order": "spins opposed in none of the Eu–Eu pairs at 4.58 Å and half at 4.94 Å", "energy_meV_per_magnetic_atom": -17.4}, {"order": "spins opposed in all of the Eu–Eu pairs at 4.58 Å and half at 4.94 Å", "energy_meV_per_magnetic_atom": -7.2}, {"order": "parallel spins", "energy_meV_per_magnetic_atom": 0}]}, "structure": {"cell": {"a": 4.943, "c": 4.58}, "sites": [["Eu", "1a", 0, 0, 0], ["Mg", "1c", 0.5, 0.5, 0], ["Pb", "2e", 0, 0.5, 0.5]], "relaxed_in": "r²SCAN", "starting_structure": "a calculated one from the Alexandria database"}, "ground_state": {"method": "r²SCAN", "program": "dft", "energy_above_hull_meV_per_atom": 33}, "notes_on_the_results": {"notes": ["By their coarse meshes of k-points, the list's energies can be several meV off.", "Spins are parallel out to 4.58 Å, and opposed in all of the Eu–Eu pairs at 4.94 Å and in all at 6.74 Å. The spins form alternating (110) layers, 3.5 Å apart.", "This is the lowest state found from six collinear starts. The list's distances and energies, per Eu, are from rougher runs with fewer k-points, on the structure relaxed from parallel spins. With the full k-points, and relaxed only where that promised a gain, this state lies 40 meV per Eu below parallel spins. Relaxing this order promised next to no gain, so its structure is the one to which the parallel start relaxed. The list leaves out further states, from −6.7 up.", "Spin–orbit coupling takes the ground state's density of states at the Fermi level from 0.49 to 0.61 per eV per atom."]}}